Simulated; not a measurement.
{"formula": "Ba2BiSbO6", "space_group": "C2/m", "property": "point defect", "of": {"defect": "Ba vacancy"}, "method": {"name": "HSE06 supercell at one k-point, with the atoms held where r²SCAN left them after a search in PBEsol, and corrected for its size", "program": "VASP 6.6.1, with our DFT code for the band gap and the permittivities, and pydefect 0.10.1 for the correction", "known_error": "This sort of defect wasn't checked systematically, but donors' levels deeper than 0.1 eV were 0.3 eV from measured ones on average, and anion vacancies' 0.5 eV."}, "notes": ["Charges from +2 to −2 were calculated, in a supercell of 60 atoms whose images lie 10.5 Å apart. There, at one mean-value k-point, away from Γ, VASP relaxed 43 defect structures with PBEsol, and then, with r²SCAN, the best at each charge that the defect held. A relaxation stops, often at its first step in the second functional, once it is predicted to gain under 4 meV more in the first or 8 meV in the second, and that gain is counted. One that runs out of steps may have up to 50 meV left. The size correction (after Kumagai and Oba) uses a static permittivity of 28 to 32 by axis.", "In such a compound of Bi, HSE06's gap may be too wide as well as too narrow, and the levels' depths err with it.", "The remaining notes are on the crystal's structure and ground state.", "With spin–orbit coupling a gap in r²SCAN is usually too narrow, so it needn't be nearer the real one than the gap without."], "caution": "Some of these results are doubtful; see the notes after them.", "values": {"host_band_gap_eV": 2.81, "stable_charges": null, "transition_levels": [{"charges": "0/-2", "above_valence_band_eV": null, "below_conduction_band_eV": null}]}, "structure": {"cell": {"a": 10.465, "b": 6.041, "c": 6.094, "beta": 125.32}, "sites": [["Ba", "4i", 0.2489, 0, 0.7459], ["Bi", "2a", 0, 0, 0], ["Sb", "2d", 0, 0.5, 0.5], ["O", "4i", 0.2692, 0, 0.2141], ["O", "8j", 0.0294, 0.2666, 0.2999]], "relaxed_in": "r²SCAN", "starting_structure": "a measured one from the Crystallography Open Database"}, "ground_state": {"method": "r²SCAN", "program": "our DFT code", "energy_above_hull_meV_per_atom": 0, "magnetic_order": "none"}, "notes_on_the_results": {"notes": ["VASP then ran HSE06 on two of the defect's structures and on the perfect cell, with the atoms held. Those are the states that were stable in r²SCAN or might become so, and the hybrid hasn't tested any other charge. The valence-band top is the perfect cell's highest level, moved by r²SCAN's step from its k-point to the true top, and the gap of 2.8 eV is HSE06's by our DFT code. These values leave out spin–orbit coupling, which narrows the ground state's gap by 0.26 eV.", "A carrier is widely spread in the hybrid. In so small a cell its exchange with itself and the size correction then make its level too deep, so that isn't settled. In our tests such acceptors came out 0.15 to 0.35 eV deeper than measured.", "As the Fermi level rises through the gap, the defect's charge seems to go from 0 to −2. (0/−2) isn't settled, and came out 0.34 eV above the valence-band top and 2.47 eV below the conduction-band bottom. It takes more than one electron at once (negative U), and there the charge −1 lies 0.29 eV higher by a hydrogen-like estimate. No positive state was found to be stable in the gap.", "Counting from the valence-band top, the study from r²SCAN's energies, in the same gap, has (0/−2) at 0.15 eV.", "At a charge of −2, its 11 nearest O (at first 2.74 to 3.25 Å away) move about 0.15 Å outwards. At a charge of 0, its 11 nearest O (at first 2.74 to 3.25 Å away) move by up to 0.4 Å outwards.", "At a charge of 0 a carrier has a wide orbital, which in so small a cell gains up to 0.14 eV too much by exchange with itself, so it may be bound that much less.", "At a charge of +2 and 0 at least one starting structure didn't settle, or rearranged the whole cell, and is left out. At a charge of 0 or above, the vacancy's holes can bond the anions around it in many ways. So further starting structures brought those anions together, or moved one towards the empty site. The most promising new structures, if any, were also relaxed in r²SCAN, and count where it finds them clearly lower. A still lower one isn't ruled out.", "The remaining notes are on the crystal's structure and ground state.", "Without spin–orbit coupling, a wide gap in r²SCAN of an oxide of Bi is typically within about 10% of the measured edge of absorption."]}, "run_times": {"this_property": ["Our DFT code, r²SCAN single point (10 atoms, 4×4×4 k-mesh): 8 s on 4 vCPUs (AMD EPYC).", "Our DFT code, HSE06 single point with band energies (10 atoms, 4×4×4 k-mesh, bands at 3 k-points): 40 s on 16 vCPUs (AMD EPYC).", "Our DFT code, r²SCAN single point with band energies (10 atoms, 5×5×5 k-mesh, bands at 4 k-points): 10 s on 4 vCPUs (AMD EPYC).", "Our DFT code, r²SCAN DFPT Γ-point phonons, permittivity and Born charges with their ground state (10 atoms, 4×4×4 k-mesh, further k-points of its own for the field's response): 22 s on 16 vCPUs (AMD EPYC).", "pydefect, finite-size charge corrections, 30 runs: 2 to 3 s each on 4 vCPUs, summing to 69 s.", "Its runs, timed or not, include those on the perfect crystal, and the semilocal search for the defect's structures."]}}